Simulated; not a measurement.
{"formula": "K2AgSbBr6", "space_group": "P2_1/c", "property": "Bader charges", "method": {"name": "r²SCAN+rVV10, with Bader's analysis of the density", "program": "our DFT code", "known_error": "In our tests on over 100 crystals, our DFT code's and VASP's mean charges of an element differed by 0.01 e in the median, and by about 0.3 e at most, in perchlorates, where our DFT code's match a calculation with all the electrons."}, "notes": ["A Bader charge is not an oxidation state: in a salt it's usually smaller, and in an alloy it also counts how the atoms share the space.", "Our own script averages the atoms' charges, and gives any maximum of the density on a bond between two like atoms of a non-metal or metalloid to those atoms.", "The values leave out spin–orbit coupling.", "The remaining notes are on the crystal's structure and ground state.", "r²SCAN+rVV10 puts Cu's and Ag's filled d levels too high, so such a compound's gap is typically 1 to 2 eV too narrow, and can close."], "caution": "The crystal's structure or ground state is in some doubt; see the notes after the results.", "structure": {"cell": {"a": 7.343, "b": 7.926, "c": 12.903, "beta": 123.78}, "sites": [["K", "4e", 0.2129, 0.0913, 0.7483], ["Ag", "2a", 0, 0, 0], ["Sb", "2d", 0.5, 0, 0.5], ["Br", "4e", 0.1339, 0.1893, 0.4488], ["Br", "4e", 0.2691, 0.6945, 0.4511], ["Br", "4e", 0.355, 0.0191, 0.2483]], "relaxed_in": "r²SCAN+rVV10", "starting_structure": "a calculated one from the Alexandria database"}, "values": {"mean_charges_e": {"K": 0.86, "Ag": 0.55, "Sb": 1.4, "Br": -0.61}, "mean_basin_volumes_Å3": {"K": 21.7, "Ag": 19.7, "Sb": 20.5, "Br": 38.1}}, "ground_state": {"method": "r²SCAN+rVV10", "program": "our DFT code", "energy_above_hull_meV_per_atom": 0, "magnetic_order": "none"}, "notes_on_the_results": {"notes": ["The remaining notes are on the crystal's structure and ground state.", "Learned potentials relaxed some other structures of this formula and put them higher, and DFT didn't calculate them, so one may still be lower."]}, "run_times": {"this_property": ["Our DFT code, r²SCAN+rVV10 single point with Bader charges (20 atoms, 72 k-points): 24 s on 16 vCPUs (Intel Xeon)."]}}